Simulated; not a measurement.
{"formula": "CaCuMgF6", "space_group": "P-31c", "property": "effective masses", "method": {"name": "r²SCAN without spin–orbit coupling or phonons, as the bare bands' conductivity masses, averaged over each edge's carriers at 300 K", "program": "The DFT code and BoltzTraP2 26.3.1", "known_error": "We have no test on magnets or on bands as narrow as its electrons' and holes', whose masses depend strongly on the functional, and whose real carriers often hop as small polarons."}, "notes": ["A carrier's mass is the harmonic mean over directions.", "The distance to the next band is the least at one k-point, among the states within 0.1 eV of the edge.", "The masses are averaged over magnetic domains.", "A density-of-states mass is that of one band with both spins which would hold as many carriers.", "The moments are held in their order, which a real crystal may have lost at 300 K. Another order, even of nearly the same energy, can halve or double a heavy mass.", "Values are capped at 50 mₑ. A heavier mass is only rough, and the interpolation's noise can make it far too light.", "The remaining notes are on the crystal's structure and ground state.", "r²SCAN can choose the wrong magnetic order, or give one to a crystal that really has none."], "caution": "Some of these results are doubtful; see the notes after them.", "structure": {"cell": {"a": 5.198, "c": 9.756}, "sites": [["Ca", "2b", 0, 0, 0], ["Cu", "2c", "1/3", "2/3", 0.25], ["Mg", "2d", "2/3", "1/3", 0.25], ["F", "12i", 0.0055, 0.3562, 0.6387]], "relaxed_in": "r²SCAN", "starting_structure": "a calculated one from the Alexandria database"}, "values": {"electron_mass_mₑ": "over 50", "electron_masses_by_direction_mₑ": {"in the ab plane": "over 50", "along c": "over 50"}, "electron_density_of_states_mass_mₑ": 19, "effective_density_of_conduction_states_at_300_K_per_cm3": 2.1e+21, "conduction_bottom_at": "M", "distance_to_the_next_conduction_band_of_its_spin_eV": 0.0, "distance_to_the_conduction_bottom_of_the_other_spin_eV": 3.54, "hole_mass_mₑ": "over 50", "hole_masses_by_direction_mₑ": {"in the ab plane": "over 50", "along c": "over 50"}, "hole_density_of_states_mass_mₑ": 15, "effective_density_of_valence_states_at_300_K_per_cm3": 1.5e+21, "valence_top_at": "Γ", "distance_to_the_next_valence_band_of_its_spin_eV": 0.0, "distance_to_the_valence_top_of_the_other_spin_eV": 0.71}, "ground_state": {"method": "r²SCAN", "program": "dft", "energy_above_hull_meV_per_atom": 54, "magnetic_order": "ferromagnetic", "kind_of_order_is_decided_in_this_method": false}, "notes_on_the_results": {"notes": ["Electrons, whose edge lies at M: 51 mₑ in the ab plane and 110 along c, with a harmonic mean of 62. Their density-of-states mass, that of one band with both spins which would hold as many carriers as all their valleys do, is 19.1 mₑ. At the edge's own wavevector, the next band of its spin lies 0.05 eV higher. Among the states within 0.1 eV of the edge, that vertical distance falls to zero. The other spin's edge lies about 3.54 eV higher.", "Holes, whose edge lies at Γ: 56 mₑ in the ab plane and 73 along c, with a harmonic mean of 60. Their density-of-states mass, that of one band with both spins which would hold as many carriers as all their valleys do, is 15.1 mₑ. At the edge's own wavevector, the next band of its spin lies 0.06 eV lower. Among the states within 0.1 eV of the edge, that vertical distance falls to zero. The other spin's edge lies about 0.71 eV lower.", "The gap of these bands, 1.13 eV, is well under HSE06's, 4.45, but HSE06 can overstate the gaps of such compounds, so either may be the nearer.", "The remaining notes are on the crystal's structure and ground state.", "The magnetic order is undecided, since the lowest states are too close to rank with confidence.", "A distortion to a lower symmetry strains the crystal by up to 2.4% and shifts atoms by up to 0.08 Å, which is averaged out in the structure that is given.", "Without a U, the gap in r²SCAN of a compound with moments on an open d shell can be several times too narrow."]}, "run_times": {"this_property": ["r²SCAN single point with band energies, 4 runs (18 atoms, 160 k-points, spin-polarised): from 20 s (bands at 45 k-points) to 68 s (bands at 320 k-points) on 16 vCPUs (AMD EPYC), summing to 2.9 min.", "BoltzTraP2, band interpolation and Boltzmann transport (18 atoms, 4 bands, 83 irreducible k-points): 6 s on 4 vCPUs (AMD EPYC).", "Together these used 47 vCPU-minutes."]}}